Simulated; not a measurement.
{"formula": "CeAsS", "space_group": "Pnma", "property": "a calculation that gave no result", "of": {"calculation": "harmonic phonons", "settings": {"functional": "r2SCAN", "listed": true, "wide": true}}, "method": {"name": "harmonic phonons, for the crystal as relaxed in r²SCAN", "program": "dft"}, "notes": ["The remaining notes are on the crystal's structure and ground state.", "r²SCAN leaves the 4f electron of trivalent Ce at the Fermi level, which can make an insulator a metal. A partly filled 4f shell has several states in r²SCAN, and a calculation can end in one that is up to 0.1 eV per atom above the lowest.", "r²SCAN can give a metal moments that are too large, or that the real one lacks, and can choose the wrong order."], "caution": "The crystal's structure or ground state is in some doubt; see the notes after the results.", "structure": {"cell": {"a": 17.456, "b": 3.956, "c": 4.002}, "sites": [["Ce", "4c", 0.146, 0.25, 0.2356], ["As", "4c", 0.0025, 0.25, 0.703], ["S", "4c", 0.3146, 0.25, 0.2351]], "relaxed_in": "r²SCAN", "starting_structure": "a calculated one from the Materials Project"}, "ground_state": {"method": "r²SCAN", "program": "dft", "energy_above_hull_meV_per_atom": 0, "magnetic_order": "antiferromagnetic", "kind_of_order_is_decided_in_this_method": false}, "notes_on_the_results": {"notes": ["No spectrum is given, since one of its calculations didn't finish.", "The remaining notes are on the crystal's structure and ground state.", "The magnetic order is undecided, since the states that were compared may fill their orbitals differently."]}, "run_times": {"this_calculation": ["r²SCAN single point, 5 runs (24 atoms, 120 k-points, spin-polarised): 42 min to 3.0 h each on 16 vCPUs (Intel Xeon), summing to 10 h.", "r²SCAN single point, with its SCF unconverged, 14 runs (24 atoms, 120 k-points, spin-polarised): 18 min to 3.9 h each on 16 vCPUs (Intel Xeon), summing to 29 h.", "r²SCAN single point, unfinished (24 atoms, 120 k-points, spin-polarised): 5.0 h on 16 vCPUs (Intel Xeon).", "Together these used 702 vCPU-hours."]}}